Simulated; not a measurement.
{"formula": "Sr2GeO4", "space_group": "Pna2_1", "property": "point defect", "of": {"defect": "interstitial O"}, "method": {"name": "HSE06 supercell at one k-point, with the atoms held where r²SCAN left them after a search in PBEsol, and corrected for its size", "program": "VASP 6.6.1, with our DFT code for the band gap and the permittivities, and pydefect 0.10.1 for the correction", "known_error": "This sort of defect wasn't checked systematically, but donors' levels deeper than 0.1 eV were 0.3 eV from measured ones on average, and anion vacancies' 0.5 eV."}, "notes": ["Charges from +2 to −2 were calculated, in a supercell of 112 atoms whose images lie 11.5 Å apart. There, at one mean-value k-point, away from Γ, VASP relaxed 17 defect structures with PBEsol, and then, with r²SCAN, the best at each charge that the defect held. A relaxation stops, often at its first step in the second functional, once it is predicted to gain under 4 meV more in the first or 8 meV in the second, and that gain is counted. One that runs out of steps may have up to 50 meV left. The size correction (after Kumagai and Oba) uses a static permittivity of 12.1 to 13.5 by axis.", "Each charge's spin was chosen in PBEsol, at a k-point that splits degenerate levels, so a higher one may be the true one. Only its likeliest places were calculated, so a lower one may have been missed. Only the nearest neighbours are listed, so longer bonds may be left out.", "The remaining notes are on the crystal's structure and ground state.", "The gap in r²SCAN is typically 20 to 30% too narrow, by our tests."], "caution": "Some of these results are doubtful; see the notes after them.", "values": {"host_band_gap_eV": 5.47, "stable_charges": [2, 1, 0, -2], "transition_levels": [{"charges": "+2/+1", "above_valence_band_eV": 0.74, "below_conduction_band_eV": 4.74}, {"charges": "+1/0", "above_valence_band_eV": 0.78, "below_conduction_band_eV": 4.69}, {"charges": "0/-2", "above_valence_band_eV": 2.55, "below_conduction_band_eV": 2.92}]}, "structure": {"cell": {"a": 14.306, "b": 5.877, "c": 9.936}, "sites": [["Sr", "4a", 0.0442, 0.2237, 0], ["Sr", "4a", 0.1209, 0.203, 0.3672], ["Sr", "4a", 0.1286, 0.728, 0.7721], ["Sr", "4a", 0.2035, 0.7088, 0.142], ["Ge", "4a", 0.0207, 0.2723, 0.6536], ["Ge", "4a", 0.2355, 0.7188, 0.486], ["O", "4a", 0.005, 0.0458, 0.7651], ["O", "4a", 0.0301, 0.4782, 0.2221], ["O", "4a", 0.0433, 0.7865, 0.0051], ["O", "4a", 0.1232, 0.82, 0.5186], ["O", "4a", 0.1364, 0.3313, 0.6134], ["O", "4a", 0.2025, 0.1444, 0.135], ["O", "4a", 0.2038, 0.4652, 0.9305], ["O", "4a", 0.2478, 0.5074, 0.3624]], "relaxed_in": "r²SCAN", "starting_structure": "a calculated one from the Materials Project"}, "ground_state": {"method": "r²SCAN", "program": "our DFT code", "energy_above_hull_meV_per_atom": 0, "magnetic_order": "none"}, "notes_on_the_results": {"notes": ["VASP then ran HSE06 on five of the defect's structures and on the perfect cell, with the atoms held. Those are the states that were stable in r²SCAN or might become so, and the hybrid hasn't tested any other charge. The valence-band top is the perfect cell's highest level, moved by r²SCAN's step from its k-point to the true top, and the gap of 5.5 eV is HSE06's by our DFT code.", "As the Fermi level rises through the gap, the defect's charge goes from +2 to +1, then 0, then −2. (+2/+1) lies 0.74 eV above the valence-band top and 4.74 eV below the conduction-band bottom. (+1/0) lies 0.78 eV above the valence-band top and 4.69 eV below the conduction-band bottom. (0/−2) lies 2.55 eV above the valence-band top and 2.92 eV below the conduction-band bottom. It takes more than one electron at once (negative U), and there the charge −1 lies 0.20 eV higher.", "Counting from the valence-band top, the study from r²SCAN's energies, in the same gap, has (+2/+1) at 0.40 eV; (+1/0) at 0.98 eV; (0/−2) at 2.44 eV.", "At a charge of −2, it has 1 Ge at 1.84 Å and 3 Sr at 2.40 to 2.57 Å, and 2 O atoms have moved 0.7 to 0.8 Å away from it. At a charge of 0, it has 1 O at 1.51 Å. At a charge of +1, with one unpaired electron and 56% of the atoms' spin on one O, it has 1 O at 1.42 Å. At a charge of +2, it has 2 O at 1.41 to 1.54 Å.", "At a charge of +1, HSE06 leaves a force of 2.5 eV/Å, net of any in the perfect cell, on an atom, so that state might gain up to some tenths of an eV by relaxing.", "The charge +1 is stable by only 0.02 eV, which is within this method's error, so it may not be stable at all. In the study in r²SCAN, the last hole at a charge of +2 and +1 is bound hardly more deeply, if at all, than one that traps itself in the perfect crystal, which gains 1.09 eV with its self-interaction avoided. So it may belong or pass to the host, and those charges may not be stable. HSE06 often makes so wide a gap too narrow, by a few tenths of an eV or, in the widest, by over 2 eV, so levels may lie further from one edge or both than is given, and one just inside the true gap may be missed."]}, "run_times": {"this_property": ["Our DFT code, r²SCAN single point (56 atoms, 12 k-points): 36 s on 4 vCPUs (AMD EPYC).", "Our DFT code, HSE06 single point (56 atoms, 8 k-points): 2.8 min on 32 vCPUs (AMD EPYC).", "Our DFT code, r²SCAN single point with band energies (56 atoms, 30 k-points, bands at 4 k-points): 22 s on 16 vCPUs (AMD EPYC).", "Our DFT code, r²SCAN DFPT Γ-point phonons, permittivity and Born charges with their ground state (56 atoms, 12 k-points, further k-points of its own for the field's response): 6.8 min on 16 vCPUs (AMD EPYC).", "pydefect, finite-size charge corrections, 20 runs: 2 to 3 s each on 4 vCPUs, summing to 43 s.", "Its runs, timed or not, include those on the perfect crystal, and the semilocal search for the defect's structures."]}}